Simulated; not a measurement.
{"formula": "C10H8AgN3O2", "space_group": "P2/c", "property": "orbital make-up of the electronic states", "method": {"name": "r²SCAN+rVV10, with Löwdin's projections of the states", "program": "our DFT code", "known_error": "In our tests on 61 crystals, our DFT code and VASP agreed within 0.05 eV on a centre and 1 point on a share nine times in ten, but another choice of orbitals often changes a share by 10 to 60% of itself, and typically moves a centre by 0.1 eV, or by 0.3 for an early metal's d and 0.7 for a metal's p."}, "notes": ["Our DFT code projects the states on free atoms' orbitals, made orthogonal by Löwdin's method, and our own script averages over energy, so counts and shares are approximate.", "A shell's centre is the mean energy of the middle 80% of its filled states, over all its element's atoms, and its marks are the means around their 10% and 90% points. Its count includes its share of the bonds, so a formally empty shell has one too.", "Energies are from the valence-band top, and states are counted down to −12 eV. A shell may have gaps between its marks, so its centre is a mean and needn't be a level. Weight in a distant band can pull a mark far out, and the centre too.", "The shares of the highest filled and the lowest empty state are means over any states that are degenerate with them. Those within 0.3 eV can differ, since a flatter band nearby can outweigh that state.", "The rest of the states lies in shells that aren't named, such as most elements' outer s, or in no orbital, as between the atoms. Most metals' empty p shells aren't projected on, so their neighbours' counts and shares take in part of that weight.", "The remaining notes are on the crystal's structure and ground state.", "r²SCAN+rVV10 puts Cu's and Ag's filled d levels too high, so such a compound's gap is typically 0.6 to 1.1 eV too narrow, and can close."], "caution": "Some of these results are doubtful; see the notes after them.", "values": {"filled_shells": {"Ag 4d": {"electrons_per_atom": 9.8, "centre_eV": -2.7, "lower_mark_eV": -4.1, "upper_mark_eV": -1.4}, "C 2p": {"electrons_per_atom": 2.6, "centre_eV": -6.33, "lower_mark_eV": -9.8, "upper_mark_eV": -3.0}, "O 2p": {"electrons_per_atom": 4.5, "centre_eV": -4.76, "lower_mark_eV": -9.2, "upper_mark_eV": -1.5}, "N 2p": {"electrons_per_atom": 3.0, "centre_eV": -6.0, "lower_mark_eV": -8.7, "upper_mark_eV": -2.5}, "H 1s": {"electrons_per_atom": 0.6, "centre_eV": -7.3, "lower_mark_eV": -10.1, "upper_mark_eV": -4.9}}, "shares_within_0.3_eV_of_the_valence_band_top_percent": {"Ag 4d": 35, "O 2p": 28, "N 2p": 19, "C 2p": 2, "H 1s": 2, "the rest": 13}, "shares_within_0.3_eV_of_the_conduction_band_bottom_percent": {"C 2p": 66, "N 2p": 27, "Ag 4d": 1, "the rest": 4}, "shares_of_the_highest_filled_state_percent": {"Ag 4d": 34, "O 2p": 29, "N 2p": 20, "C 2p": 2, "H 1s": 2, "the rest": 12}, "shares_of_the_lowest_empty_state_percent": {"C 2p": 65, "N 2p": 28, "Ag 4d": 3, "the rest": 4}}, "structure": {"cell": {"a": 7.337, "b": 5.896, "c": 11.47, "beta": 108.52}, "sites": [["Ag", "2e", 0, -0.0019, 0.25], ["C", "4g", 0.203, 0.1611, 0.5165], ["C", "4g", 0.3008, 0.2002, 0.9903], ["C", "4g", 0.3212, 0.1676, 0.6376], ["C", "4g", 0.4229, 0.2086, 0.1102], ["C", "4g", 0.4354, 0.0208, 0.1862], ["O", "4g", 0.1419, 0.4092, 0.2448], ["N", "2e", 0, 0.5224, 0.25], ["N", "4g", 0.1922, 0.0187, 0.9434], ["H", "4g", 0.1111, 0.3036, 0.4759], ["H", "4g", 0.2882, 0.3424, 0.9281], ["H", "4g", 0.3186, 0.3163, 0.6929], ["H", "4g", 0.5122, 0.3562, 0.1435]], "relaxed_in": "r²SCAN+rVV10", "starting_structure": "a measured one from the Crystallography Open Database"}, "ground_state": {"method": "r²SCAN+rVV10", "program": "our DFT code", "energy_above_hull_meV_per_atom": 364, "magnetic_order": "none"}, "notes_on_the_results": {"notes": ["What a shell has below the lowest energy that is counted, as in the 2s bands of N, O and F, is left out, so its count can be short. That limit may run through a band here, so the marks and centres of H 1s may depend on it.", "The remaining notes are on the crystal's structure and ground state.", "Its volume ends 5% smaller than in the measured structure from which it began. The calculation leaves out thermal and zero-point expansion."]}, "run_times": {"this_property": ["Our DFT code, r²SCAN+rVV10 single point with density of states (48 atoms, 60 k-points, 400-point k-mesh for the density of states): 64 s on 16 vCPUs (AMD EPYC)."]}}